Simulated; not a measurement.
{"formula": "PrCo4B4", "space_group": "P4_2/n", "property": "orbital make-up of the electronic states", "method": {"name": "r²SCAN, with Löwdin's projections of the states", "program": "our DFT code", "known_error": "In our tests on 61 crystals, our DFT code and VASP agreed within 0.05 eV on a centre and 1 point on a share nine times in ten, but another choice of orbitals often changes a share by 10 to 60% of itself, and typically moves a centre by 0.1 eV, or by 0.3 for an early metal's d and 0.7 for a metal's p."}, "notes": ["Our DFT code projects the states on free atoms' orbitals, made orthogonal by Löwdin's method, and our own script averages over energy, so counts and shares are approximate.", "A shell's centre is the mean energy of the middle 80% of its filled states, over all its element's atoms, and its marks are the means around their 10% and 90% points. Its count includes its share of the bonds, so a formally empty shell has one too.", "Energies are from the Fermi level, and states are counted down to −12 eV, or −17 for Pr 5d and B 2p. A shell may have gaps between its marks, so its centre is a mean and needn't be a level. Weight in a distant band can pull a mark far out, and the centre too.", "Densities of states are of both spins, and are converged to about 5%, except beside narrow peaks and in dips. Those at the Fermi level are averaged over about 0.1 eV, so beside a steep edge they take in its tail.", "The rest of the states lies in shells that aren't named, such as most elements' outer s, or in no orbital, as between the atoms. Most metals' empty p shells aren't projected on, so their neighbours' counts and shares take in part of that weight.", "The d shell of Pr is wide enough to take in part of the neighbours' states, so its weight in the filled states and at the Fermi level can be too high.", "The remaining notes are on the crystal's structure and ground state.", "Pr is calculated as trivalent, with its 4f electrons held in the core, so their moment and levels are left out. Its PAW file is pslibrary's, regenerated with an added f projector that was set by agreement with VASP.", "r²SCAN can give a metal moments that are too large, or that the real one lacks, and can choose the wrong order."], "values": {"filled_shells": {"Pr 5d": {"electrons_per_atom": 2.2, "centre_eV": -3.58, "lower_mark_eV": -9.0, "upper_mark_eV": -0.7}, "Co 3d": {"electrons_per_atom": 7.8, "centre_eV": -2.56, "lower_mark_eV": -5.0, "upper_mark_eV": -0.9}, "B 2p": {"electrons_per_atom": 2.6, "centre_eV": -4.33, "lower_mark_eV": -7.8, "upper_mark_eV": -1.7}}, "states_at_the_fermi_level_per_eV_per_atom": 0.23, "mean_states_per_eV_per_atom_in_ranges_from_the_fermi_level": {"−1.5 to 0 eV": 0.69, "−0.3 to 0 eV": 0.28, "0 to 0.3 eV": 0.33, "0 to 1.5 eV": 0.51}, "shares_at_the_fermi_level_percent": {"Co 3d": 57, "B 2p": 23, "Pr 5d": 13, "the rest": 7}, "states_at_the_fermi_level_per_eV_per_atom_of_its_element": {"Pr 5d": 0.28, "Co 3d": 0.3, "B 2p": 0.12}}, "structure": {"origin_choice": 2, "cell": {"a": 7.116, "c": 3.747}, "sites": [["Pr", "2a", 0.25, 0.25, 0.25], ["Co", "8g", 0.1122, 0.6413, 0.1481], ["B", "8g", 0.0453, 0.9148, 0.1492]], "relaxed_in": "r²SCAN", "starting_structure": "a calculated one from the Materials Project"}, "ground_state": {"method": "r²SCAN", "program": "our DFT code", "energy_above_hull_meV_per_atom": 0, "magnetic_order_without_4f_moments": "ferromagnetic"}, "notes_on_the_results": {"notes": ["Within 1.5 eV of the Fermi level the density of states, per eV and atom and averaged over about 0.1 eV, is highest (1.50) at the lower end of that range. Within 1.5 eV of the Fermi level it is lowest (0.23) at the Fermi level."]}, "run_times": {"this_property": ["Our DFT code, r²SCAN single point with density of states (18 atoms, 250 k-points, 1,458-point k-mesh for the density of states, spin-polarised): 3.9 min on 16 vCPUs (Intel Xeon)."]}}